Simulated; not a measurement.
{"formula": "CeSi", "space_group": "Pnma", "property": "a calculation that gave no result", "of": {"calculation": "small strains"}, "method": {"name": "small strains, for the crystal as relaxed in r²SCAN", "program": "The DFT code for the ground state"}, "notes": ["The remaining notes are on the crystal's structure and ground state.", "r²SCAN leaves the 4f electron of trivalent Ce at the Fermi level, which can make an insulator a metal. A partly filled 4f shell has several states in r²SCAN, and a calculation can end in one that is up to 0.1 eV per atom above the lowest.", "r²SCAN can give a metal moments that are too large, or that the real one lacks, and can choose the wrong order."], "caution": "The crystal's structure or ground state is in some doubt; see the notes after the results.", "structure": {"cell": {"a": 8.281, "b": 3.962, "c": 5.962}, "sites": [["Ce", "4c", 0.1795, 0.25, 0.1147], ["Si", "4c", 0.0334, 0.25, 0.6149]], "relaxed_in": "r²SCAN", "starting_structure": "a measured one from the Crystallography Open Database"}, "ground_state": {"method": "r²SCAN", "program": "dft", "energy_above_hull_meV_per_atom": 0, "magnetic_order": "ferromagnetic", "kind_of_order_is_decided_in_this_method": false}, "notes_on_the_results": {"notes": ["A strained cell's electrons did not reach self-consistency.", "The remaining notes are on the crystal's structure and ground state.", "The magnetic order is undecided, since the lowest states are too close to rank with confidence."]}, "run_times": {"this_calculation": ["r²SCAN relaxation in a fixed cell for the elastic constants, with its SCF unconverged, 14 runs (8 atoms, 1,632 k-points, spin-polarised): from 8.1 min to 17 min on 16 vCPUs (AMD EPYC), summing to 3.1 h.", "r²SCAN relaxation in a fixed cell for the elastic constants, 3 runs (8 atoms, 1,632 k-points, spin-polarised, 5 steps): 12 to 15 min each on 16 vCPUs (AMD EPYC), summing to 39 min.", "Together these used 60 vCPU-hours."]}}